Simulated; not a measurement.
{"reaction": "Be(OMe)2 → Be(OMe) + OMe", "what": "Loss of OMe from dimethoxoberyllium as a radical, in the gas", "ligands": {"OMe": "methoxo"}, "about": "Each species is calculated as one uncharged molecule in vacuum, in its lowest form found, whatever its form in a real solid, liquid or vapour. Molecules are chosen to fill series, and some have never been made.", "series": ["Loss of OMe from M(OMe)2 as a radical, in the gas", "Loss of X from BeX2 as a radical, in the gas"], "method": {"program": "The DFT code, in Gaussian basis sets, with all electrons and scalar relativity (X2C).", "structures": "Shapes, conformers and spins were searched with the learned potential OrbMol-v2. The lowest few of each spin were then relaxed in PBE0-D3(BJ), which also gave the harmonic vibrations. That used x2c-TZVPPall on C and H, and the energies' basis on other atoms.", "energies": "Single points on those structures, each with a search for lower electronic states, in x2c-TZVPPall (quadruple zeta from K on) with added diffuse functions, and with no counterpoise correction. Open shells are unrestricted, and so is a singlet where that lowers it. Each species has the spin that is lowest in ωB97M-V, which is the main method. ωB97M(2) is a double hybrid.", "CCSD(T)": "On restricted Hartree–Fock orbitals, in x2c-TZVPPall, plus MP2's change on going to x2c-QZVPPall with added diffuse functions. Hf to Hg instead have cc-pwCVTZ-PP and cc-pwCVQZ-PP, with core potentials. The valence is correlated, with any shells just under it, and the rest is frozen. It isn't extrapolated to a complete basis.", "thermal_terms": "An ideal gas at 1 bar, of rigid rotors with PBE0-D3(BJ)'s unscaled harmonic vibrations. The entropy of modes under about 100 cm⁻¹ is damped by Grimme's formula. Only one conformer counts, so entropies and free energies of floppy molecules are rough. All the methods share these terms, and the spin–orbit shift.", "charges_and_bond_orders": "Intrinsic charges and spin populations come from the DFT code's own form of intrinsic atomic orbitals, and bond orders are Wiberg–Mayer indices in similar orbitals.", "spin_orbit_coupling": "Only degenerate radicals' first-order lowering is counted, from their PBE0 orbitals, or for a free atom from the DFT code's built-in PBE atom."}, "check_against_measurements": "This reaction counts as unchecked, as the check had too few cases like it. On 36 measured main-group bond enthalpies (nearly all to H, halogens or alkyls, and none of them to Ga or In), ωB97M-V is off by a mean of 10 kJ/mol (3.1%), and passes the marks that were set beforehand.", "check_of_the_search": "Of 139 random reactions that were searched again, with 2.5 times the effort and other random starts, 0 of 263 species and 2 of 32 saddles came out over 4 kJ/mol lower. The largest fall in a barrier was 41 kJ/mol (13%). The reaction enthalpies moved by a mean of 0.1 kJ/mol (0.04%). That leaves out 1 whose repeat hadn't ended.", "products_less_reactants": {"enthalpy_at_298_K_kJ_per_mol": {"ωB97M-V": 510.1, "PBE0-D3(BJ)": 479.4, "r²SCAN-D4": 472.5, "ωB97M(2)": 498.6, "CCSD(T)": 513.3}, "agreement": "The 5 values agree on its sign. They span 41 kJ/mol, or 8% of ωB97M-V's.", "its_parts_kJ_per_mol": {"ωB97M-V electronic energy": 526.5, "spin–orbit shift": -0.8, "PBE0-D3(BJ) zero-point energy": -16.7, "heating to 298 K": 1.1}, "PBE0-D3(BJ)_entropy_at_298_K_J_per_mol_K": 132, "ωB97M-V_Gibbs_energy_at_1_bar_kJ_per_mol": {"298 K": 471, "500 K": 441, "700 K": 411}, "D3(BJ)_dispersion's_part_of_PBE0's_value_kJ_per_mol": 2.5}, "the_broken_bond_in_PBE0-D3(BJ)": {"ligand": "OMe", "distances_Å": {"Be–O": 1.407}, "bond_order": 0.43, "relaxed_force_constant_N_per_m": 383, "ligand's_intrinsic_charge_e": -0.83, "ligand's_Bader_charge_e": -0.86, "electronic_energy_to_part_the_unrelaxed_fragments_kJ_per_mol": 502, "their_relaxation_afterwards_kJ_per_mol": {"the rest": -3, "the ligand": -4}}, "ceilings_on_the_rate": {"method": "A rough ceiling, as no path was searched: the equilibrium constant, times the rate at which the two products would rejoin if every collision of hard spheres 5 Å across did so, and at most kT/h. A barrier to rejoining, a change of spin or the need to line up makes the real rate lower, perhaps by powers of ten. It's the forward rate alone, in the high-pressure limit, so a small molecule at a reactor's pressure can be far slower, and a surface far faster. The rates aren't checked against measurements, and an error of 10 kJ/mol changes one 8-fold at 300 °C. The methods share their entropies, whose error can be tenfold too, and isn't in the spread.", "200 °C": {"log10_of_the_rate_per_s": {"ωB97M-V": -39.2, "PBE0-D3(BJ)": -35.8, "r²SCAN-D4": -35.0, "ωB97M(2)": -37.9, "CCSD(T)": -39.5}, "spread_across_methods_in_powers_of_ten": 4.5, "in_ωB97M-V": {"set_by": "the products' parting", "ΔH_kJ_per_mol": 509, "log10_of_the_prefactor_of_exp(−ΔH/RT)_per_s": 17.0}}, "300 °C": {"log10_of_the_rate_per_s": {"ωB97M-V": -29.3, "PBE0-D3(BJ)": -26.5, "r²SCAN-D4": -25.8, "ωB97M(2)": -28.2, "CCSD(T)": -29.6}, "spread_across_methods_in_powers_of_ten": 3.7, "in_ωB97M-V": {"set_by": "the products' parting", "ΔH_kJ_per_mol": 508, "log10_of_the_prefactor_of_exp(−ΔH/RT)_per_s": 17.1}}, "400 °C": {"log10_of_the_rate_per_s": {"ωB97M-V": -22.3, "PBE0-D3(BJ)": -19.9, "r²SCAN-D4": -19.4, "ωB97M(2)": -21.4, "CCSD(T)": -22.5}, "spread_across_methods_in_powers_of_ten": 3.2, "in_ωB97M-V": {"set_by": "the products' parting", "ΔH_kJ_per_mol": 508, "log10_of_the_prefactor_of_exp(−ΔH/RT)_per_s": 17.1}}}, "species": [{"species": "Be(OMe)2", "name": "dimethoxoberyllium", "formula": "C2H6BeO2", "spin": "singlet", "starts_relaxed": {"by the learned potential": 32, "by DFT, until clearly higher": 1}, "in_PBE0-D3(BJ)": {"bonds_to_the_centre": [{"ligand": "OMe", "count": 2, "distances_Å": {"Be–O": 1.405}, "bond_order": 0.43, "relaxed_force_constant_N_per_m": 385, "ligand's_intrinsic_charge_e": -0.83}], "angles_degrees": {"O–Be–O": [177]}, "centre's_charge_e": {"intrinsic": 1.67, "Bader": 1.73}, "dipole_moment_D": 0.55, "highest_filled_level_eV": -7.72, "orbital_gap_eV": 7.44, "zero_point_energy_kJ_per_mol": 224.1, "entropy_at_298_K_J_per_mol_K": 366, "strongest_harmonic_infrared_bands_[cm⁻¹,km/mol]": [[332, 95], [348, 101], [1467, 317], [1631, 1017], [3004, 200]], "atoms_Å": "Be 0.000 0.000 0.000; C -1.630 2.030 0.720; O -0.706 1.002 0.687; H -1.373 2.743 1.510; H -1.668 2.578 -0.228; H -2.635 1.647 0.930; C 1.844 -1.725 -0.944; O 0.672 -1.048 -0.655; H 2.537 -1.101 -1.520; H 1.624 -2.617 -1.537; H 2.359 -2.047 -0.032"}}, {"species": "Be(OMe)", "name": "methoxoberyllium", "formula": "CH3BeO", "spin": "doublet", "⟨S²⟩_in_ωB97M-V": 0.751, "starts_relaxed": {"by the learned potential": 24, "by DFT, until clearly higher": 3}, "in_PBE0-D3(BJ)": {"bonds_to_the_centre": [{"ligand": "OMe", "count": 1, "distances_Å": {"Be–O": 1.374}, "bond_order": 0.39, "relaxed_force_constant_N_per_m": 604, "ligand's_intrinsic_charge_e": -0.93}], "centre's_charge_e": {"intrinsic": 0.94, "Bader": 0.88}, "centre's_intrinsic_spin_population": 0.93, "dipole_moment_D": 1.26, "highest_filled_level_eV": -5.66, "orbital_gap_eV": 4.18, "zero_point_energy_kJ_per_mol": 112.0, "entropy_at_298_K_J_per_mol_K": 265, "strongest_harmonic_infrared_bands_[cm⁻¹,km/mol]": [[100, 11], [1452, 255], [1536, 198], [3022, 78], [3090, 66]], "atoms_Å": "Be 0.000 0.000 0.000; C 0.677 2.437 -1.089; O 0.337 1.217 -0.543; H 1.003 3.131 -0.309; H 1.492 2.323 -1.809; H -0.179 2.880 -1.606"}}, {"species": "OMe", "name": "methoxyl radical", "formula": "CH3O", "smiles": "C[O]", "spin": "doublet", "⟨S²⟩_in_ωB97M-V": 0.754}], "run_times": ["search over shapes, conformers and spins, with the learned potential OrbMol-v2, 3 runs (5 to 11 atoms): 16 to 33 s each on 4 vCPUs (AMD EPYC).", "PBE0-D3(BJ) relaxations and vibrations, in the DFT code, 3 runs (5 to 11 atoms): 26 to 68 s each on 4 vCPUs (AMD EPYC).", "single points in four functionals, with PBE0's charges and bond orders, in the DFT code, 3 runs (5 to 11 atoms): 17 to 49 s each on 4 vCPUs (AMD EPYC).", "CCSD(T) in a triple-zeta basis, and MP2 in a quadruple-zeta one, in the DFT code (11 atoms): 30 s on 8 vCPUs (AMD EPYC).", "CCSD(T) in a triple-zeta basis, and MP2 in a quadruple-zeta one, in the DFT code, 2 runs (5 to 6 atoms): 15 to 16 s each on 4 vCPUs (AMD EPYC).", "PBE0-D3(BJ) single points of the two unrelaxed fragments, in the DFT code (6 atoms): 7 s on 4 vCPUs (AMD EPYC)."]}